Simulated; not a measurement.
{"fragment": "Ti(NH2)F3", "formula": "TiH2NF3", "face": "TiN(100)", "about": "Part of a network of reactions for the thermal atomic layer deposition of TiN on itself. The slab was cut from the crystal at rev-vdW-DF2's lattice (a = 4.230 Å), and is 6.4 Å thick, with its lowest 50% of atoms held and N and Ti outermost. In rev-vdW-DF2 it had the lowest surface energy of 6 endings with the film's own formula, of 6 low-index faces that aren't polar, each in its smallest cell. In rev-vdW-DF2's tests of this slab with Cl, CO and an adatom, a finer k-mesh than the energies' moved an energy of adsorption by up to 0.03 eV (1.4%), a wider cell (where the site was the same) by 0.010 eV (0.5%), and more held layers by 0.12 eV (6.2%), where the percentages are of those energies' mean size. Its low work function can bring the program's warning of density in the vacuum, but 7.5 Å more vacuum moved the energies of NH₃, NH₂ and Br by under 0.001 eV (0.1% of their binding). Vibrations are taken on a rigid slab, so by the reduced mass the stretch of a bond to one of its N, other than H's, can be a quarter or more too low.", "method": "Plane-wave PAW DFT. rev-vdW-DF2 made the structures and vibrations, from starts that learned potentials proposed, and r²SCAN+rVV10, optB88-vdW and RPBE are single points on those structures. optB88-vdW is close kin to rev-vdW-DF2, so their agreement shows little, and RPBE has no dispersion, so it binds large fragments too weakly. A star marks what is adsorbed. Each fragment is alone in its cell on a clean face, where a film that grows is crowded and rough. Energies are electronic, with no zero-point energy unless they say so. The slab is Ti48N48, with its lowest 48 atoms held, in a cell of 1.07 nm² by 25 Å, with a dipole correction. Its k-mesh is 2×2 shifted for structures and 3×3 for energies, which are extrapolated from a Gaussian smearing of 0.2 eV. Each energy had a search for lower electronic states. rev-vdW-DF2's also tested for a magnet, and the other methods have spin only where it found one. Free molecules and solids were relaxed in rev-vdW-DF2 too, in cells and meshes of their own, and each method has one cutoff for them and the slab. Atoms count as bonded within 1.22 times the sum of their covalent radii plus 0.1 Å, and hollows of different stacking aren't told apart. Wavenumbers are with the slab held still, so by the reduced mass the stretch of a bond to one of its atoms is too low, by up to about half where that atom is much the lighter.", "search": "The learned potential PET-MAD relaxed 112 starts, which were made by docking it at random sites. It then tried 96 changes to the lowest. Another learned potential relaxed 144 more starts. DFT relaxed 2 of the proposed structures.", "known_errors": ["Against 9 binding energies of H, O and small molecules on Ru, Rh and Ir, derived from measurements, the mean absolute error was 0.33 eV (29% of the mean size) in rev-vdW-DF2, 0.49 (43%) in r²SCAN+rVV10, 0.33 (29%) in optB88-vdW and 0.29 (25%) in RPBE. In rev-vdW-DF2, all of them were too strong. RPBE's error is mostly that of NH₃ and two alkanes, which it binds too weakly or not at all. In rev-vdW-DF2, 7 differences between them of over 0.2 eV (0.61 on average) were 25% off, and 100% had the right sign. So rev-vdW-DF2 missed our pass mark (0.2 eV and 25%, with differences under 50% off and 85% right in sign). Trends between faces are barely tested. No measured case had a halogen, a precursor or a large ligand, or was on Mo or a compound.", "In all 26 whole reactions that were checked against tabulated enthalpies (of metal halides, carbonyls and RuO₄), all four methods put the way from the gaseous precursor to the film too far uphill, by a mean 1.6 to 1.9 eV a molecule (47% to 57% of the mean size). Their spread doesn't show this error, and how it's shared among the steps is unknown.", "A random 75 early fragments were searched again, about three times as hard and from another seed. In rev-vdW-DF2 that found a state over 0.1 eV lower (3% of a mean formation energy) in 6 of them, by at most 0.8 eV. The larger ones among them had had about 50 to 65 starts on PET-MAD, where later ones have 112."], "formation_energy_eV": {"reaction": "Ti(solid) + 3 HF(g) + NH3(g) → Ti(NH2)F3* + 2 H2(g)", "rev-vdW-DF2": -8.0, "r²SCAN+rVV10": -8.8, "optB88-vdW": -8.46, "RPBE": -6.42, "range": "2.38 eV, 30% of their mean size (0.80 eV without RPBE)", "signs": "agree"}, "in_rev-vdW-DF2": {"bonded": "Ti to 1 N and 4 Ti; F to 1 Ti (×3); N to 1 Ti", "bonds_to_the_slab_Å": {"Ti1–N(s)": [1.89], "Ti1–Ti(s)": [2.91, 2.94, 2.94, 2.94], "F2–Ti(s)": [2.14], "F3–Ti(s)": [2.14], "F4–Ti(s)": [2.14], "N5–Ti(s)": [2.21]}, "own_bonds_Å": {"Ti1–F2": 1.95, "Ti1–F3": 1.95, "Ti1–F4": 1.95, "Ti1–N5": 2.06, "N5–H6": 1.02, "N5–H7": 1.02}, "bader_charge_e": -0.78, "bader_charges_e": {"Ti1": 1.99, "F2": -0.74, "F3": -0.74, "F4": -0.74, "N5": -1.25, "H6": 0.35, "H7": 0.35}, "work_function_eV": {"clean": 3.17, "with_it": 3.5}, "d_band_centre_of_the_bonded_atoms_when_clean_eV": 0.79, "largest_move_of_a_slab_atom_Å": 0.16, "wavenumbers_cm-1": "123 130 139 187 207 233 243 254 259 301 365 433 493 498 534 541 654 662 1473 3375 3468", "structure_Å": "Ti1 0.00 0.00 1.89; F2 0.34 -1.91 2.08; F3 -0.42 1.89 2.08; F4 1.90 0.38 2.07; N5 -1.99 -0.40 2.19; H6 -2.23 -1.30 2.62; H7 -2.57 0.33 2.62; Ti(s) -2.20 -0.44 -0.01; Ti(s) -0.48 2.15 -0.05; Ti(s) 2.13 0.43 -0.05; Ti(s) 0.39 -2.17 -0.05; N(s) -0.04 -0.01 0.00"}, "run_times": ["a search for a fragment's poses with the learned potential PET-MAD (103 atoms): 582 s on 16 vCPUs (AMD EPYC).", "relaxations with a learned potential, and not DFT (103 atoms): 9 s on one shared H100.", "rev-vdW-DF2 relaxation of a slab, 3 runs (96 to 103 atoms): 72 to 404 s each on 16 vCPUs (AMD EPYC, Intel Xeon).", "rev-vdW-DF2 single point on a slab, with a search for lower electronic states, 3 runs (96 to 103 atoms): 53 to 461 s each on 16 vCPUs (AMD EPYC, Intel Xeon).", "r²SCAN+rVV10 single point on a slab, with a search for lower electronic states, 2 runs (96 to 103 atoms): 141 to 365 s each on 16 vCPUs (AMD EPYC).", "optB88-vdW single point on a slab, with a search for lower electronic states, 2 runs (96 to 103 atoms): 53 to 69 s each on 16 vCPUs (AMD EPYC).", "RPBE single point on a slab, with a search for lower electronic states, 2 runs (96 to 103 atoms): 63 to 125 s each on 16 vCPUs (Intel Xeon).", "rev-vdW-DF2 force constants of an adsorbate by finite differences in the DFT code, 2 runs (103 atoms): 317 to 362 s each on 16 vCPUs (AMD EPYC, Intel Xeon)."]}